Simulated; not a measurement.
{"formula": "K2AgU2Se6", "space_group": "C2/m", "property": "relaxed structure and formation energy", "method": {"name": "r²SCAN+rVV10", "program": "dft", "known_error": "On compounds of Pa to Cm in our tests, with or without rVV10, it missed over 50 measured formation enthalpies by 0.07 to 0.08 eV per atom and 147 volumes by 2.2% on average. Its competing phases and elements may have used any of our builds. Put on one zero, their energies agreed within 0.13 meV per atom in nine of ten, but about one magnetic run in fifty ended in another state."}, "notes": ["A learned potential took the relaxation's first steps, and DFT finished it. No distortion of lower symmetry was looked for, except any that an order of spins or orbitals brings, so the crystal may be unstable against one.", "The values with spin–orbit coupling rest on a further run, with no atom moved and the spins started along c. All the others leave it out. With Pa to Cm we haven't tested the coupling's effect on the formation energy against measurement, and it can differ much between functionals and between programs.", "The hull is built from a list of measured and predicted phases of these elements, in the same method. Most of those were relaxed by a learned potential and then loosely by DFT, which in a few left the potential's cell as it was.", "In our tests the cohesive energies of 22 transition metals missed by 0.4 eV per atom on average, and a compound carries its elements' errors in proportion.", "In our tests the cohesive energies of Th to Cm missed by up to 1 eV per atom.", "A label such as Se1 counts that element's sites, in the structure's order.", "The formation energy is relative to bcc K, fcc Ag, α-U and trigonal Se.", "Our list of phases has no other structure of this formula, so none was compared.", "A partly filled 5f shell has several states in r²SCAN, and a calculation can end in one that is up to 0.1 eV per atom above the lowest, with another gap and another ranking of the magnetic orders.", "The moments on uranium are the spins alone, without the orbital moment, which opposes the spin and is usually as large or larger. The real moments on uranium, and their order, may be quite different, or they may vanish.", "Uranium has no stable isotope, so this crystal is radioactive.", "Its two gaps alone don't show whether spin–orbit coupling has inverted the bands.", "With spin–orbit coupling a gap in r²SCAN+rVV10 is usually too narrow, unless the bands are inverted, so it needn't be nearer the real one than the gap without.", "r²SCAN+rVV10 can choose the wrong magnetic order, or give one to a crystal that really has none."], "caution": "Some of these results are doubtful; see the notes after them.", "values": {"formation_energy_eV_per_atom": -1.302, "energy_above_hull_meV_per_atom": 50, "cohesive_energy_eV_per_atom": 4.32, "band_gap_eV": 0.17, "gap_is_direct": true, "least_direct_gap_eV": 0.17, "density_g_per_cm3": 5.63, "volume_Å3_per_atom": 30.45, "magnetic_order": "ferromagnetic", "kind_of_order_is_decided_in_this_method": false, "net_moment_μB_per_formula_unit": 3.0, "formation_energy_with_spin_orbit_eV_per_atom": -1.315, "band_gap_with_spin_orbit_eV": 0.05, "dimensions_of_bonding": 3, "is_polar": false, "nearest_neighbours_Å": {"U–Se": 2.78, "Ag–Se": 2.92, "K–Se": 3.26}, "neighbours": {"K": "6 Se (2 at 3.26 and 4 at 3.29 Å) [KSe₆ octahedron, angles 75 to 107°]", "Ag": "6 Se (2 at 2.92 and 4 at 2.96 Å) [AgSe₆ octahedron, angles 85 to 95°]", "U": "6 Se (4 at 2.78 and 2 at 2.81 Å) [USe₆ octahedron, angles 85 to 92°]", "Se1": "2 U at 2.78 Å, 1 Ag at 2.92 Å and 2 K at 3.29 Å", "Se2": "2 U at 2.78 and 2.81 Å, 1 Ag at 2.96 Å and 2 K at 3.26 and 3.29 Å"}, "shortest_distances_of_other_pairs_Å": {"K–K": 3.89}, "lowest_mixture_of_other_formulas": [{"formula": "KAgUSe3", "space_group": "Cmcm", "share_of_atoms": 0.545, "formation_energy_eV_per_atom": -1.264, "structure_is_from": "OQMD"}, {"formula": "KU2Se6", "space_group": "Immm", "share_of_atoms": 0.273, "formation_energy_eV_per_atom": -1.362, "structure_is_from": "the Materials Project"}, {"formula": "K2USe3", "space_group": "C2/m", "share_of_atoms": 0.182, "formation_energy_eV_per_atom": -1.606, "structure_is_by_analogy": true}], "energy_above_that_mixture_meV_per_atom": 50}, "structure": {"cell": {"a": 7.062, "b": 12.396, "c": 7.958, "beta": 105.92}, "sites": [["K", "4g", 0, 0.1569, 0], ["Ag", "2c", 0, 0, 0.5], ["U", "4h", 0, 0.335, 0.5], ["Se", "4i", 0.286, 0, 0.2961], ["Se", "8j", 0.24, 0.1759, 0.7054]], "relaxed_in": "r²SCAN+rVV10", "before_relaxation": {"source": "a calculated one from the Alexandria database", "space_group": "C2/m", "cell": {"a": 7.053, "b": 12.607, "c": 8.143, "beta": 105.6}, "sites": [["K", "4g", 0, 0.1576, 0], ["Ag", "2c", 0, 0, 0.5], ["U", "4h", 0, 0.3355, 0.5], ["Se", "4i", 0.2839, 0, 0.3017], ["Se", "8j", 0.2386, 0.1795, 0.7014]]}}, "notes_on_the_results": {"notes": ["Through its 6 Se, Ag shares edges with 6 U. Through its 6 Se, U shares edges with 3 Ag and 3 U. That count leaves out K.", "The magnetic order is undecided, since an order that lay near or below parallel spins in rougher runs has no final run on this structure.", "The band gap is direct, at the zone-boundary point k = (0, 1, 0.5). Both edges of the gap belong to the majority spin. The conduction bands are as low at the zone-boundary point k = (0, 1, 0), to within 0.01 eV. r²SCAN puts the filled 5f levels of uranium too high and the empty ones too low, so the real gap may be much wider than r²SCAN's. Here k is in the reciprocal axes of the conventional cell."]}, "run_times": {"relaxation_and_ground_state": ["The learned potential PET-OMat, first guess at the structure, which DFT may not use (11 atoms): 7 s on 4 vCPUs (Intel Xeon).", "r²SCAN+rVV10 single point (11 atoms, 30 k-points, spin-polarised): 43 s on 4 vCPUs (Intel Xeon).", "r²SCAN+rVV10 single point, 19 runs: from 10 s (11 atoms, 160 k-points, spin-polarised, light settings) to 4.5 min (22 atoms, 144 k-points, spin-polarised) on 16 vCPUs, summing to 23 min.", "r²SCAN+rVV10 relaxation, 4 runs (spin-polarised): from 3.5 min (11 atoms, 288 k-points, 2 steps) to 10 min (22 atoms, 32 k-points, 7 steps) on 16 vCPUs (Intel Xeon), summing to 25 min.", "r²SCAN+rVV10 single point, 6 runs (spin-polarised): from 25 s (22 atoms, 80 k-points, light settings) to 2.1 min (11 atoms, 294 k-points) on 16 vCPUs, summing to 6.0 min.", "r²SCAN+rVV10 single point with band energies, 3 runs (11 atoms, spin-polarised): from 33 s (48 k-points, bands at 19 k-points) to 76 s (140 k-points, bands at 198 k-points) on 16 vCPUs (Intel Xeon), summing to 2.8 min.", "r²SCAN+rVV10+SOC single point with band energies, 2 runs (11 atoms, 48 k-points): 77 s (with a search for the band edges over many further k-points) and 78 s (bands at 19 k-points) on 16 vCPUs (Intel Xeon).", "Together these used 16 vCPU-hours."]}}